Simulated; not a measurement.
{"formula": "Sr3Ag4Si2", "space_group": "C2/m", "property": "Bader charges", "method": {"name": "r²SCAN, with Bader's analysis of the density", "program": "our DFT code", "known_error": "In our tests on over 100 crystals, our DFT code's and VASP's mean charges of an element differed by 0.01 e in the median, and by about 0.3 e at most, in perchlorates, where our DFT code's match a calculation with all the electrons."}, "notes": ["A Bader charge is not an oxidation state: in a salt it's usually smaller, and in an alloy it also counts how the atoms share the space.", "Our own script averages the atoms' charges, and gives any maximum of the density on a bond between two like atoms of a non-metal or metalloid to those atoms.", "Electrons between the atoms, as in an electride, count as an atom's unless the density has a maximum there."], "values": {"mean_charges_e": {"Sr": 1.42, "Ag": -0.69, "Si": -0.75}, "mean_basin_volumes_Å3": {"Sr": 20.2, "Ag": 28.5, "Si": 28.7}}, "structure": {"cell": {"a": 11.681, "b": 4.528, "c": 8.954, "beta": 101.43}, "sites": [["Sr", "2a", 0, 0, 0], ["Sr", "4i", 0.33, 0, 0.3391], ["Ag", "4i", 0.0565, 0, 0.3761], ["Ag", "4i", 0.286, 0, 0.9306], ["Si", "4i", 0.3996, 0, 0.7163]], "relaxed_in": "r²SCAN", "starting_structure": "a calculated one from the Alexandria database"}, "ground_state": {"method": "r²SCAN", "program": "our DFT code", "energy_above_hull_meV_per_atom": 70, "magnetic_order": "none"}, "run_times": {"this_property": ["Our DFT code, r²SCAN single point with Bader charges (9 atoms, 432 k-points): 15 s on 16 vCPUs (AMD EPYC)."]}}